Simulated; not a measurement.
{"series": "Thermal ALD on Ni(111) with Zn(C2H5)2", "what_changes": "the metal's precursor", "about": "These values are gathered from the members' own records, and the series may have further members that aren't given here. A pair of members is compared in the methods that have both. The methods disagree on it if two put it in opposite orders, each by more than any stated margin, and it's otherwise too close to tell if one is within that margin. Signs are counted likewise. A percentage is null where the mean size is within the margin. Agreement between methods doesn't show that they're right.", "quantities": [{"quantity": "the lowest temperature at which the precursor by itself goes on depositing its metal, or a carbide, nitride, oxide or phosphide of it, in K", "methods_and_checks": ["Our own mean-field simulations of thermal ALD on one face of the film, every 25 °C from 50 to 650 °C, with rate constants from plane-wave DFT: rev-vdW-DF2's structures and vibrations, and each functional's single points. The model has only the film's own surface and buries free carbon only where a quantity says so, so it can miss the decomposition that ends a real window. It assumes that by-products never return, so that an uphill cycle can run, that a dose of Si or B limits itself, and that just one layer of a compound film can react in a cycle, and mixes freely. It also assumes that H and a co-reactant's own species don't crowd the precursor's, though in DFT's layers they do. Many windows rest on that, so a note gives rev-vdW-DF2's value with shared crowding where it differs. Each cycle has its own list of steps, whose choice can change a carbon-bearing precursor's growth hundreds of times, and decide whether there is any. A full layer can jam, since a step's products need their whole size in it, which can give a false lack of growth. Growth can be very sensitive to those sizes: making one residue 7% smaller cut one cycle's a hundredfold, and giving fragments that differ only in H their own sizes, in place of one, moved some onsets by over 200 K, in several functionals alike. Growth counts as the film's where it's near its composition, the precursor doesn't go on depositing with its residues, and no one foreign solid stays favoured, with over one atom a nm² of its foreign elements on the face, through all the doses (in unlimited growth, the precursor's) of the last cycle, or of most of the last ones where they swing. One usually is after some dose, so a real film may be impure. Growth doesn't count as self-limited where a longer dose of the precursor, or of a co-reactant with Al or Zn, was found to raise the deposit steeply, to several layers. All four functionals put every checked deposition from a halide, a carbonyl or RuO4 too far uphill, by about half of its enthalpy's mean size, so a lack of growth, or etching, may be false even where they agree. This model missed our pass mark against published processes (70% of each outcome right, and temperatures within 50 K, better than guessing their median and 75% in order). So did an earlier version, whose cases guided its changes. It ran at its own doses, on flat faces, and is fitted to no case, but wasn't built blind to any. Growth counted, self-limited or not, at any temperature that the paper tried, unless one foreign solid stayed favoured. The figures are rev-vdW-DF2's. Its new cases are too few for a pass. Of 6 processes that grew the metal, it grew it in 3, but all of those are just old cases with one more dose. In 6 that grew an oxide or a nitride, it grew no metal, but nothing else either. For 7 precursors, its temperatures of decomposition were a mean 219 K from the published ones (42% of the absolute temperature; +162 K with its sign), or 120 K (23%; +40 K) if their carbon can become graphite, against 85 K for guessing their median. Many of the published ones are only upper bounds, and one is disputed. On the old cases, which are no test of the changes, it grew the metal in 19 of the 24 that did (RPBE in 4, and rev-vdW-DF2 in 2 if every adsorbate crowds every other), and wrongly in 3 of the 11 that didn't. It was off by 78 K (16%; +58 K) in 18 lowest reported temperatures of growth, against 47 K for guessing, and by 267 K (50%; +255 K) in 8 of decomposition, or 126 K (24%; +37 K) with graphite, against 86 K. Temperatures outside 50 to 650 °C count as those ends, and without graphite 9 of the 15 precursors didn't decompose below 650 °C. Most of the processes that grew the metal burn the ligands of Ru, Rh or Ir, and none confirms the model's growth from a chloride, or of a silicide or an aluminide. The model also missed our pass mark on published processes for Co, Cu, Ni, Pt, W and four nitrides, with no silicide or aluminide among them. They were listed beforehand, but the model was then changed after runs on closely related cycles, and a few weren't calculated. In rev-vdW-DF2 it grew the metal in 13 of 15 that did (7 if every adsorbate crowds every other, and 4 in RPBE), though two of those were only a Cu precursor's own decomposition. The count stayed at 13 until more of nitrogen's steps were added, which made it 14, but that came after these results had been seen, so the gain is no test. It grew the metal in just 2 of 12 more that had been set aside as poorer tests. It grew a conducting nitride in 2 of 10 that did, and only from 450 °C. Of 28 that gave an oxide, another nitride or nothing, it wrongly grew the conductor in 11 (4 with that crowding), and nothing in 14. With O₂ or O₃ as the only co-reactant, all 12 processes of Co, Cu, Ni and W really gave oxides, but it gave the metal in 7. It was off by a mean 122 K (23% of the absolute temperature; +89 K with its sign) in 11 lowest reported temperatures of growth, most of all on the nitrides, against 79 K for guessing their median. In 11 temperatures of decomposition, many only bounds and none on Cu or Ni, it was off by 264 K (51%; +264 K), or 135 K (26%; +84 K) with graphite, against 66 K. Those figures count as 650 °C the 2 that didn't grow below that, and the 7 that didn't decompose (1 with graphite)."], "members": [{"member": "Ni(Me-amd)2", "note": "No temperature can be given in rev-vdW-DF2, r²SCAN+rVV10, optB88-vdW and RPBE. The precursor's carbon has no sink in the model's main runs, so any that stays shuts the face, and limits the growth by assumption. A lack of deposition by the precursor alone, or a window's upper end, is therefore no sign that it's stable. In the other limit, if its carbon can also become graphite with no barrier, which may be too easy, the precursor alone first goes on depositing at 300 °C in rev-vdW-DF2."}, {"member": "Ni(acac)2", "note": "No temperature can be given in rev-vdW-DF2, r²SCAN+rVV10, optB88-vdW and RPBE. With no Hubbard U, rev-vdW-DF2 forms NiO from its elements with a static energy of -1.50 eV, 40% less in size than r²SCAN+rVV10's -2.51, so it may miss an oxide. The precursor's carbon has no sink in the model's main runs, so any that stays shuts the face, and limits the growth by assumption. A lack of deposition by the precursor alone, or a window's upper end, is therefore no sign that it's stable. In the other limit, if its carbon can also become graphite with no barrier, which may be too easy, the precursor alone first goes on depositing at 225 °C in rev-vdW-DF2."}, {"member": "Ni(dmap)2", "note": "No temperature can be given in r²SCAN+rVV10 and RPBE. With shared crowding, 473 K. With no Hubbard U, rev-vdW-DF2 forms NiO from its elements with a static energy of -1.50 eV, 40% less in size than r²SCAN+rVV10's -2.51, so it may miss an oxide. The precursor's carbon has no sink in the model's main runs, so any that stays shuts the face, and limits the growth by assumption. A lack of deposition by the precursor alone, or a window's upper end, is therefore no sign that it's stable. In the other limit, if its carbon can also become graphite with no barrier, which may be too easy, the precursor alone first goes on depositing at 150 °C in rev-vdW-DF2.", "rev-vdW-DF2": 448.0, "optB88-vdW": 448.0}, {"member": "Ni(tmeda)Cl2", "note": "No temperature can be given in r²SCAN+rVV10. With shared crowding, 798 K. The precursor's carbon has no sink in the model's main runs, so any that stays shuts the face, and limits the growth by assumption. A lack of deposition by the precursor alone, or a window's upper end, is therefore no sign that it's stable. In the other limit, if its carbon can also become graphite with no barrier, which may be too easy, the precursor alone first goes on depositing at 500 °C in rev-vdW-DF2. Each functional takes free Ni(tmeda)Cl2 at its own lowest spin, with 0 unpaired electrons in rev-vdW-DF2, but 2 in r²SCAN+rVV10 and 2 in RPBE. On the face they all began from rev-vdW-DF2's spin, so one that favours another may bind it too weakly, by up to several tenths of an eV.", "rev-vdW-DF2": 773.0, "optB88-vdW": 823.0, "RPBE": 623.0}, {"member": "NiCl2", "note": "For this halide the functionals may err downhill. rev-vdW-DF2's enthalpy of NiCl2(g) → Ni(s) + Cl2(g) at 25 °C is 0.29 eV, 63% under CCSD(T)'s 0.78 (which uses the metal's measured sublimation), and optB88-vdW's is near it. So their growth, above all by the precursor alone, may be false or begin too cold. In rev-vdW-DF2 NiCl2's dose is over 10,000 times its vapour pressure at 50 to 275 °C, so it would probably just condense there. The model doesn't let it, so any growth there may be false.", "rev-vdW-DF2": 598.0, "r²SCAN+rVV10": 923.0, "optB88-vdW": 623.0, "RPBE": 923.0}], "agreement": {"margin": 25.0, "all methods but RPBE": {"on_each_member's_sign": {"agree": 3, "disagree": 0}, "on_each_pair's_order": {"agree": 3, "disagree": 0}}, "all methods": {"on_each_member's_sign": {"agree": 3, "disagree": 0}, "on_each_pair's_order": {"agree": 2, "disagree": 1}}, "optB88-vdW against rev-vdW-DF2": {"on_each_member's_sign": {"agree": 3, "disagree": 0}, "on_each_pair's_order": {"agree": 3, "disagree": 0}, "mean_difference": 25.0, "mean_absolute_difference_as_percent_of_the_mean_size": 4.1, "mean_absolute_difference_in_changes_between_members_as_percent_of_their_mean_size": 15.4}, "RPBE against rev-vdW-DF2": {"on_each_member's_sign": {"agree": 2, "disagree": 0}, "on_each_pair's_order": {"agree": 0, "disagree": 1}, "mean_difference": 87.5, "mean_absolute_difference_as_percent_of_the_mean_size": 34.6, "mean_absolute_difference_in_changes_between_members_as_percent_of_their_mean_size": 271.4}}}, {"quantity": "the lowest temperature at which one dose of the precursor by itself leaves a C atom a nm² in broken ligands, in K", "methods_and_checks": ["Our own mean-field simulations of thermal ALD on one face of the film, every 25 °C from 50 to 650 °C, with rate constants from plane-wave DFT: rev-vdW-DF2's structures and vibrations, and each functional's single points. The model has only the film's own surface and buries free carbon only where a quantity says so, so it can miss the decomposition that ends a real window. It assumes that by-products never return, so that an uphill cycle can run, that a dose of Si or B limits itself, and that just one layer of a compound film can react in a cycle, and mixes freely. It also assumes that H and a co-reactant's own species don't crowd the precursor's, though in DFT's layers they do. Many windows rest on that, so a note gives rev-vdW-DF2's value with shared crowding where it differs. Each cycle has its own list of steps, whose choice can change a carbon-bearing precursor's growth hundreds of times, and decide whether there is any. A full layer can jam, since a step's products need their whole size in it, which can give a false lack of growth. Growth can be very sensitive to those sizes: making one residue 7% smaller cut one cycle's a hundredfold, and giving fragments that differ only in H their own sizes, in place of one, moved some onsets by over 200 K, in several functionals alike. Growth counts as the film's where it's near its composition, the precursor doesn't go on depositing with its residues, and no one foreign solid stays favoured, with over one atom a nm² of its foreign elements on the face, through all the doses (in unlimited growth, the precursor's) of the last cycle, or of most of the last ones where they swing. One usually is after some dose, so a real film may be impure. Growth doesn't count as self-limited where a longer dose of the precursor, or of a co-reactant with Al or Zn, was found to raise the deposit steeply, to several layers. All four functionals put every checked deposition from a halide, a carbonyl or RuO4 too far uphill, by about half of its enthalpy's mean size, so a lack of growth, or etching, may be false even where they agree. This model missed our pass mark against published processes (70% of each outcome right, and temperatures within 50 K, better than guessing their median and 75% in order). So did an earlier version, whose cases guided its changes. It ran at its own doses, on flat faces, and is fitted to no case, but wasn't built blind to any. Growth counted, self-limited or not, at any temperature that the paper tried, unless one foreign solid stayed favoured. The figures are rev-vdW-DF2's. Its new cases are too few for a pass. Of 6 processes that grew the metal, it grew it in 3, but all of those are just old cases with one more dose. In 6 that grew an oxide or a nitride, it grew no metal, but nothing else either. For 7 precursors, its temperatures of decomposition were a mean 219 K from the published ones (42% of the absolute temperature; +162 K with its sign), or 120 K (23%; +40 K) if their carbon can become graphite, against 85 K for guessing their median. Many of the published ones are only upper bounds, and one is disputed. On the old cases, which are no test of the changes, it grew the metal in 19 of the 24 that did (RPBE in 4, and rev-vdW-DF2 in 2 if every adsorbate crowds every other), and wrongly in 3 of the 11 that didn't. It was off by 78 K (16%; +58 K) in 18 lowest reported temperatures of growth, against 47 K for guessing, and by 267 K (50%; +255 K) in 8 of decomposition, or 126 K (24%; +37 K) with graphite, against 86 K. Temperatures outside 50 to 650 °C count as those ends, and without graphite 9 of the 15 precursors didn't decompose below 650 °C. Most of the processes that grew the metal burn the ligands of Ru, Rh or Ir, and none confirms the model's growth from a chloride, or of a silicide or an aluminide. The model also missed our pass mark on published processes for Co, Cu, Ni, Pt, W and four nitrides, with no silicide or aluminide among them. They were listed beforehand, but the model was then changed after runs on closely related cycles, and a few weren't calculated. In rev-vdW-DF2 it grew the metal in 13 of 15 that did (7 if every adsorbate crowds every other, and 4 in RPBE), though two of those were only a Cu precursor's own decomposition. The count stayed at 13 until more of nitrogen's steps were added, which made it 14, but that came after these results had been seen, so the gain is no test. It grew the metal in just 2 of 12 more that had been set aside as poorer tests. It grew a conducting nitride in 2 of 10 that did, and only from 450 °C. Of 28 that gave an oxide, another nitride or nothing, it wrongly grew the conductor in 11 (4 with that crowding), and nothing in 14. With O₂ or O₃ as the only co-reactant, all 12 processes of Co, Cu, Ni and W really gave oxides, but it gave the metal in 7. It was off by a mean 122 K (23% of the absolute temperature; +89 K with its sign) in 11 lowest reported temperatures of growth, most of all on the nitrides, against 79 K for guessing their median. In 11 temperatures of decomposition, many only bounds and none on Cu or Ni, it was off by 264 K (51%; +264 K), or 135 K (26%; +84 K) with graphite, against 66 K. Those figures count as 650 °C the 2 that didn't grow below that, and the 7 that didn't decompose (1 with graphite)."], "members": [{"member": "Ni(Me-amd)2", "note": "None up to 923 K in RPBE. Perhaps lower in rev-vdW-DF2, r²SCAN+rVV10 and optB88-vdW. The precursor's carbon has no sink in the model's main runs, so any that stays shuts the face, and limits the growth by assumption. A lack of deposition by the precursor alone, or a window's upper end, is therefore no sign that it's stable. In the other limit, if its carbon can also become graphite with no barrier, which may be too easy, the precursor alone first goes on depositing at 300 °C in rev-vdW-DF2.", "rev-vdW-DF2": 323.0, "r²SCAN+rVV10": 323.0, "optB88-vdW": 323.0}, {"member": "Ni(acac)2", "note": "None up to 923 K in RPBE. Perhaps lower in rev-vdW-DF2, r²SCAN+rVV10 and optB88-vdW. With no Hubbard U, rev-vdW-DF2 forms NiO from its elements with a static energy of -1.50 eV, 40% less in size than r²SCAN+rVV10's -2.51, so it may miss an oxide. The precursor's carbon has no sink in the model's main runs, so any that stays shuts the face, and limits the growth by assumption. A lack of deposition by the precursor alone, or a window's upper end, is therefore no sign that it's stable. In the other limit, if its carbon can also become graphite with no barrier, which may be too easy, the precursor alone first goes on depositing at 225 °C in rev-vdW-DF2.", "rev-vdW-DF2": 323.0, "r²SCAN+rVV10": 323.0, "optB88-vdW": 323.0}, {"member": "Ni(dmap)2", "note": "None up to 923 K in RPBE. Perhaps lower in rev-vdW-DF2, r²SCAN+rVV10 and optB88-vdW. With no Hubbard U, rev-vdW-DF2 forms NiO from its elements with a static energy of -1.50 eV, 40% less in size than r²SCAN+rVV10's -2.51, so it may miss an oxide. The precursor's carbon has no sink in the model's main runs, so any that stays shuts the face, and limits the growth by assumption. A lack of deposition by the precursor alone, or a window's upper end, is therefore no sign that it's stable. In the other limit, if its carbon can also become graphite with no barrier, which may be too easy, the precursor alone first goes on depositing at 150 °C in rev-vdW-DF2.", "rev-vdW-DF2": 323.0, "r²SCAN+rVV10": 323.0, "optB88-vdW": 323.0}, {"member": "Ni(tmeda)Cl2", "note": "With shared crowding, 723 K. The precursor's carbon has no sink in the model's main runs, so any that stays shuts the face, and limits the growth by assumption. A lack of deposition by the precursor alone, or a window's upper end, is therefore no sign that it's stable. In the other limit, if its carbon can also become graphite with no barrier, which may be too easy, the precursor alone first goes on depositing at 500 °C in rev-vdW-DF2. Each functional takes free Ni(tmeda)Cl2 at its own lowest spin, with 0 unpaired electrons in rev-vdW-DF2, but 2 in r²SCAN+rVV10 and 2 in RPBE. On the face they all began from rev-vdW-DF2's spin, so one that favours another may bind it too weakly, by up to several tenths of an eV.", "rev-vdW-DF2": 698.0, "r²SCAN+rVV10": 773.0, "optB88-vdW": 748.0, "RPBE": 423.0}], "agreement": {"margin": 25.0, "all methods but RPBE": {"on_each_member's_sign": {"agree": 4, "disagree": 0}, "on_each_pair's_order": {"agree": 3, "disagree": 0, "too_close_to_tell": 3}}, "all methods": {"on_each_member's_sign": {"agree": 4, "disagree": 0}, "on_each_pair's_order": {"agree": 3, "disagree": 0, "too_close_to_tell": 3}}, "r²SCAN+rVV10 against rev-vdW-DF2": {"on_each_member's_sign": {"agree": 4, "disagree": 0}, "on_each_pair's_order": {"agree": 3, "disagree": 0, "too_close_to_tell": 3}, "mean_difference": 18.8, "mean_absolute_difference_as_percent_of_the_mean_size": 4.5, "mean_absolute_difference_in_changes_between_members_as_percent_of_their_mean_size": 20.0}, "optB88-vdW against rev-vdW-DF2": {"on_each_member's_sign": {"agree": 4, "disagree": 0}, "on_each_pair's_order": {"agree": 3, "disagree": 0, "too_close_to_tell": 3}, "mean_difference": 12.5, "mean_absolute_difference_as_percent_of_the_mean_size": 3.0, "mean_absolute_difference_in_changes_between_members_as_percent_of_their_mean_size": 13.3}}}, {"quantity": "the lowest temperature at which the precursor by itself goes on depositing if its carbon can also become graphite with no barrier, in K", "methods_and_checks": ["Our own mean-field simulations of thermal ALD on one face of the film, every 25 °C from 50 to 650 °C, with rate constants from plane-wave DFT: rev-vdW-DF2's structures and vibrations, and each functional's single points. The model has only the film's own surface and buries free carbon only where a quantity says so, so it can miss the decomposition that ends a real window. It assumes that by-products never return, so that an uphill cycle can run, that a dose of Si or B limits itself, and that just one layer of a compound film can react in a cycle, and mixes freely. It also assumes that H and a co-reactant's own species don't crowd the precursor's, though in DFT's layers they do. Many windows rest on that, so a note gives rev-vdW-DF2's value with shared crowding where it differs. Each cycle has its own list of steps, whose choice can change a carbon-bearing precursor's growth hundreds of times, and decide whether there is any. A full layer can jam, since a step's products need their whole size in it, which can give a false lack of growth. Growth can be very sensitive to those sizes: making one residue 7% smaller cut one cycle's a hundredfold, and giving fragments that differ only in H their own sizes, in place of one, moved some onsets by over 200 K, in several functionals alike. Growth counts as the film's where it's near its composition, the precursor doesn't go on depositing with its residues, and no one foreign solid stays favoured, with over one atom a nm² of its foreign elements on the face, through all the doses (in unlimited growth, the precursor's) of the last cycle, or of most of the last ones where they swing. One usually is after some dose, so a real film may be impure. Growth doesn't count as self-limited where a longer dose of the precursor, or of a co-reactant with Al or Zn, was found to raise the deposit steeply, to several layers. All four functionals put every checked deposition from a halide, a carbonyl or RuO4 too far uphill, by about half of its enthalpy's mean size, so a lack of growth, or etching, may be false even where they agree. This model missed our pass mark against published processes (70% of each outcome right, and temperatures within 50 K, better than guessing their median and 75% in order). So did an earlier version, whose cases guided its changes. It ran at its own doses, on flat faces, and is fitted to no case, but wasn't built blind to any. Growth counted, self-limited or not, at any temperature that the paper tried, unless one foreign solid stayed favoured. The figures are rev-vdW-DF2's. Its new cases are too few for a pass. Of 6 processes that grew the metal, it grew it in 3, but all of those are just old cases with one more dose. In 6 that grew an oxide or a nitride, it grew no metal, but nothing else either. For 7 precursors, its temperatures of decomposition were a mean 219 K from the published ones (42% of the absolute temperature; +162 K with its sign), or 120 K (23%; +40 K) if their carbon can become graphite, against 85 K for guessing their median. Many of the published ones are only upper bounds, and one is disputed. On the old cases, which are no test of the changes, it grew the metal in 19 of the 24 that did (RPBE in 4, and rev-vdW-DF2 in 2 if every adsorbate crowds every other), and wrongly in 3 of the 11 that didn't. It was off by 78 K (16%; +58 K) in 18 lowest reported temperatures of growth, against 47 K for guessing, and by 267 K (50%; +255 K) in 8 of decomposition, or 126 K (24%; +37 K) with graphite, against 86 K. Temperatures outside 50 to 650 °C count as those ends, and without graphite 9 of the 15 precursors didn't decompose below 650 °C. Most of the processes that grew the metal burn the ligands of Ru, Rh or Ir, and none confirms the model's growth from a chloride, or of a silicide or an aluminide. The model also missed our pass mark on published processes for Co, Cu, Ni, Pt, W and four nitrides, with no silicide or aluminide among them. They were listed beforehand, but the model was then changed after runs on closely related cycles, and a few weren't calculated. In rev-vdW-DF2 it grew the metal in 13 of 15 that did (7 if every adsorbate crowds every other, and 4 in RPBE), though two of those were only a Cu precursor's own decomposition. The count stayed at 13 until more of nitrogen's steps were added, which made it 14, but that came after these results had been seen, so the gain is no test. It grew the metal in just 2 of 12 more that had been set aside as poorer tests. It grew a conducting nitride in 2 of 10 that did, and only from 450 °C. Of 28 that gave an oxide, another nitride or nothing, it wrongly grew the conductor in 11 (4 with that crowding), and nothing in 14. With O₂ or O₃ as the only co-reactant, all 12 processes of Co, Cu, Ni and W really gave oxides, but it gave the metal in 7. It was off by a mean 122 K (23% of the absolute temperature; +89 K with its sign) in 11 lowest reported temperatures of growth, most of all on the nitrides, against 79 K for guessing their median. In 11 temperatures of decomposition, many only bounds and none on Cu or Ni, it was off by 264 K (51%; +264 K), or 135 K (26%; +84 K) with graphite, against 66 K. Those figures count as 650 °C the 2 that didn't grow below that, and the 7 that didn't decompose (1 with graphite)."], "members": [{"member": "Ni(Me-amd)2", "note": "No temperature can be given in RPBE. The precursor's carbon has no sink in the model's main runs, so any that stays shuts the face, and limits the growth by assumption. A lack of deposition by the precursor alone, or a window's upper end, is therefore no sign that it's stable. In the other limit, if its carbon can also become graphite with no barrier, which may be too easy, the precursor alone first goes on depositing at 300 °C in rev-vdW-DF2.", "rev-vdW-DF2": 573.0, "r²SCAN+rVV10": 573.0, "optB88-vdW": 573.0}, {"member": "Ni(acac)2", "note": "No temperature can be given in RPBE. With no Hubbard U, rev-vdW-DF2 forms NiO from its elements with a static energy of -1.50 eV, 40% less in size than r²SCAN+rVV10's -2.51, so it may miss an oxide. The precursor's carbon has no sink in the model's main runs, so any that stays shuts the face, and limits the growth by assumption. A lack of deposition by the precursor alone, or a window's upper end, is therefore no sign that it's stable. In the other limit, if its carbon can also become graphite with no barrier, which may be too easy, the precursor alone first goes on depositing at 225 °C in rev-vdW-DF2.", "rev-vdW-DF2": 498.0, "r²SCAN+rVV10": 473.0, "optB88-vdW": 473.0}, {"member": "Ni(dmap)2", "note": "No temperature can be given in RPBE. With shared crowding, 448 K. With no Hubbard U, rev-vdW-DF2 forms NiO from its elements with a static energy of -1.50 eV, 40% less in size than r²SCAN+rVV10's -2.51, so it may miss an oxide. The precursor's carbon has no sink in the model's main runs, so any that stays shuts the face, and limits the growth by assumption. A lack of deposition by the precursor alone, or a window's upper end, is therefore no sign that it's stable. In the other limit, if its carbon can also become graphite with no barrier, which may be too easy, the precursor alone first goes on depositing at 150 °C in rev-vdW-DF2.", "rev-vdW-DF2": 423.0, "r²SCAN+rVV10": 448.0, "optB88-vdW": 423.0}, {"member": "Ni(tmeda)Cl2", "note": "With shared crowding, 798 K. The precursor's carbon has no sink in the model's main runs, so any that stays shuts the face, and limits the growth by assumption. A lack of deposition by the precursor alone, or a window's upper end, is therefore no sign that it's stable. In the other limit, if its carbon can also become graphite with no barrier, which may be too easy, the precursor alone first goes on depositing at 500 °C in rev-vdW-DF2. Each functional takes free Ni(tmeda)Cl2 at its own lowest spin, with 0 unpaired electrons in rev-vdW-DF2, but 2 in r²SCAN+rVV10 and 2 in RPBE. On the face they all began from rev-vdW-DF2's spin, so one that favours another may bind it too weakly, by up to several tenths of an eV.", "rev-vdW-DF2": 773.0, "r²SCAN+rVV10": 898.0, "optB88-vdW": 773.0, "RPBE": 598.0}], "agreement": {"margin": 25.0, "all methods but RPBE": {"on_each_member's_sign": {"agree": 4, "disagree": 0}, "on_each_pair's_order": {"agree": 5, "disagree": 0, "too_close_to_tell": 1}}, "all methods": {"on_each_member's_sign": {"agree": 4, "disagree": 0}, "on_each_pair's_order": {"agree": 5, "disagree": 0, "too_close_to_tell": 1}}, "r²SCAN+rVV10 against rev-vdW-DF2": {"on_each_member's_sign": {"agree": 4, "disagree": 0}, "on_each_pair's_order": {"agree": 5, "disagree": 0, "too_close_to_tell": 1}, "mean_difference": 31.2, "mean_absolute_difference_as_percent_of_the_mean_size": 7.7, "mean_absolute_difference_in_changes_between_members_as_percent_of_their_mean_size": 42.2}, "optB88-vdW against rev-vdW-DF2": {"on_each_member's_sign": {"agree": 4, "disagree": 0}, "on_each_pair's_order": {"agree": 6, "disagree": 0}, "mean_difference": -6.25, "mean_absolute_difference_as_percent_of_the_mean_size": 1.1, "mean_absolute_difference_in_changes_between_members_as_percent_of_their_mean_size": 6.7}}}, {"quantity": "the width of the film's window of self-limited growth up to 400 °C, in K (25 for each temperature in it)", "methods_and_checks": ["Our own mean-field simulations of thermal ALD on one face of the film, every 25 °C from 50 to 650 °C, with rate constants from plane-wave DFT: rev-vdW-DF2's structures and vibrations, and each functional's single points. The model has only the film's own surface and buries free carbon only where a quantity says so, so it can miss the decomposition that ends a real window. It assumes that by-products never return, so that an uphill cycle can run, that a dose of Si or B limits itself, and that just one layer of a compound film can react in a cycle, and mixes freely. It also assumes that H and a co-reactant's own species don't crowd the precursor's, though in DFT's layers they do. Many windows rest on that, so a note gives rev-vdW-DF2's value with shared crowding where it differs. Each cycle has its own list of steps, whose choice can change a carbon-bearing precursor's growth hundreds of times, and decide whether there is any. A full layer can jam, since a step's products need their whole size in it, which can give a false lack of growth. Growth can be very sensitive to those sizes: making one residue 7% smaller cut one cycle's a hundredfold, and giving fragments that differ only in H their own sizes, in place of one, moved some onsets by over 200 K, in several functionals alike. Growth counts as the film's where it's near its composition, the precursor doesn't go on depositing with its residues, and no one foreign solid stays favoured, with over one atom a nm² of its foreign elements on the face, through all the doses (in unlimited growth, the precursor's) of the last cycle, or of most of the last ones where they swing. One usually is after some dose, so a real film may be impure. Growth doesn't count as self-limited where a longer dose of the precursor, or of a co-reactant with Al or Zn, was found to raise the deposit steeply, to several layers. All four functionals put every checked deposition from a halide, a carbonyl or RuO4 too far uphill, by about half of its enthalpy's mean size, so a lack of growth, or etching, may be false even where they agree. This model missed our pass mark against published processes (70% of each outcome right, and temperatures within 50 K, better than guessing their median and 75% in order). So did an earlier version, whose cases guided its changes. It ran at its own doses, on flat faces, and is fitted to no case, but wasn't built blind to any. Growth counted, self-limited or not, at any temperature that the paper tried, unless one foreign solid stayed favoured. The figures are rev-vdW-DF2's. Its new cases are too few for a pass. Of 6 processes that grew the metal, it grew it in 3, but all of those are just old cases with one more dose. In 6 that grew an oxide or a nitride, it grew no metal, but nothing else either. For 7 precursors, its temperatures of decomposition were a mean 219 K from the published ones (42% of the absolute temperature; +162 K with its sign), or 120 K (23%; +40 K) if their carbon can become graphite, against 85 K for guessing their median. Many of the published ones are only upper bounds, and one is disputed. On the old cases, which are no test of the changes, it grew the metal in 19 of the 24 that did (RPBE in 4, and rev-vdW-DF2 in 2 if every adsorbate crowds every other), and wrongly in 3 of the 11 that didn't. It was off by 78 K (16%; +58 K) in 18 lowest reported temperatures of growth, against 47 K for guessing, and by 267 K (50%; +255 K) in 8 of decomposition, or 126 K (24%; +37 K) with graphite, against 86 K. Temperatures outside 50 to 650 °C count as those ends, and without graphite 9 of the 15 precursors didn't decompose below 650 °C. Most of the processes that grew the metal burn the ligands of Ru, Rh or Ir, and none confirms the model's growth from a chloride, or of a silicide or an aluminide. The model also missed our pass mark on published processes for Co, Cu, Ni, Pt, W and four nitrides, with no silicide or aluminide among them. They were listed beforehand, but the model was then changed after runs on closely related cycles, and a few weren't calculated. In rev-vdW-DF2 it grew the metal in 13 of 15 that did (7 if every adsorbate crowds every other, and 4 in RPBE), though two of those were only a Cu precursor's own decomposition. The count stayed at 13 until more of nitrogen's steps were added, which made it 14, but that came after these results had been seen, so the gain is no test. It grew the metal in just 2 of 12 more that had been set aside as poorer tests. It grew a conducting nitride in 2 of 10 that did, and only from 450 °C. Of 28 that gave an oxide, another nitride or nothing, it wrongly grew the conductor in 11 (4 with that crowding), and nothing in 14. With O₂ or O₃ as the only co-reactant, all 12 processes of Co, Cu, Ni and W really gave oxides, but it gave the metal in 7. It was off by a mean 122 K (23% of the absolute temperature; +89 K with its sign) in 11 lowest reported temperatures of growth, most of all on the nitrides, against 79 K for guessing their median. In 11 temperatures of decomposition, many only bounds and none on Cu or Ni, it was off by 264 K (51%; +264 K), or 135 K (26%; +84 K) with graphite, against 66 K. Those figures count as 650 °C the 2 that didn't grow below that, and the 7 that didn't decompose (1 with graphite)."], "members": [{"member": "Ni(Me-amd)2", "note": "The precursor's carbon has no sink in the model's main runs, so any that stays shuts the face, and limits the growth by assumption. A lack of deposition by the precursor alone, or a window's upper end, is therefore no sign that it's stable. In the other limit, if its carbon can also become graphite with no barrier, which may be too easy, the precursor alone first goes on depositing at 300 °C in rev-vdW-DF2. That rate is an upper bound, and the pressure can be several powers of ten off, so any etching, onset or end of growth there is unsure.", "rev-vdW-DF2": 0.0, "r²SCAN+rVV10": 0.0, "optB88-vdW": 0.0, "RPBE": 0.0}, {"member": "Ni(acac)2", "note": "With no Hubbard U, rev-vdW-DF2 forms NiO from its elements with a static energy of -1.50 eV, 40% less in size than r²SCAN+rVV10's -2.51, so it may miss an oxide. The precursor's carbon has no sink in the model's main runs, so any that stays shuts the face, and limits the growth by assumption. A lack of deposition by the precursor alone, or a window's upper end, is therefore no sign that it's stable. In the other limit, if its carbon can also become graphite with no barrier, which may be too easy, the precursor alone first goes on depositing at 225 °C in rev-vdW-DF2. That rate is an upper bound, and the pressure can be several powers of ten off, so any etching, onset or end of growth there is unsure.", "rev-vdW-DF2": 0.0, "r²SCAN+rVV10": 0.0, "optB88-vdW": 0.0, "RPBE": 0.0}, {"member": "Ni(dmap)2", "note": "With no Hubbard U, rev-vdW-DF2 forms NiO from its elements with a static energy of -1.50 eV, 40% less in size than r²SCAN+rVV10's -2.51, so it may miss an oxide. The precursor's carbon has no sink in the model's main runs, so any that stays shuts the face, and limits the growth by assumption. A lack of deposition by the precursor alone, or a window's upper end, is therefore no sign that it's stable. In the other limit, if its carbon can also become graphite with no barrier, which may be too easy, the precursor alone first goes on depositing at 150 °C in rev-vdW-DF2. That rate is an upper bound, and the pressure can be several powers of ten off, so any etching, onset or end of growth there is unsure.", "rev-vdW-DF2": 0.0, "r²SCAN+rVV10": 0.0, "optB88-vdW": 0.0, "RPBE": 0.0}, {"member": "Ni(tmeda)Cl2", "note": "The precursor's carbon has no sink in the model's main runs, so any that stays shuts the face, and limits the growth by assumption. A lack of deposition by the precursor alone, or a window's upper end, is therefore no sign that it's stable. In the other limit, if its carbon can also become graphite with no barrier, which may be too easy, the precursor alone first goes on depositing at 500 °C in rev-vdW-DF2. That rate is an upper bound, and the pressure can be several powers of ten off, so any etching, onset or end of growth there is unsure. Each functional takes free Ni(tmeda)Cl2 at its own lowest spin, with 0 unpaired electrons in rev-vdW-DF2, but 2 in r²SCAN+rVV10 and 2 in RPBE. On the face they all began from rev-vdW-DF2's spin, so one that favours another may bind it too weakly, by up to several tenths of an eV. ", "rev-vdW-DF2": 0.0, "r²SCAN+rVV10": 0.0, "optB88-vdW": 0.0, "RPBE": 0.0}, {"member": "NiCl2", "note": "With shared crowding, 50 K. At 175 °C rev-vdW-DF2 favours solid C after Zn(C2H5)2, by 1.04 eV an atom. The model keeps such atoms on top, for another dose to remove, so a real film may be less pure, or that solid. For this halide the functionals may err downhill. rev-vdW-DF2's enthalpy of NiCl2(g) → Ni(s) + Cl2(g) at 25 °C is 0.29 eV, 63% under CCSD(T)'s 0.78 (which uses the metal's measured sublimation), and optB88-vdW's is near it. So their growth, above all by the precursor alone, may be false or begin too cold. Zn or ZnCl2 leaves as fast as its vapour pressure in the model allows at 50 to 175 °C in rev-vdW-DF2; 150 to 650 °C in r²SCAN+rVV10; 75 to 175 °C in optB88-vdW. That rate is an upper bound, and the pressure can be several powers of ten off, so any etching, onset or end of growth there is unsure. In rev-vdW-DF2 NiCl2's dose is over 10,000 times its vapour pressure at 50 to 275 °C, so it would probably just condense there. The model doesn't let it, so any growth there may be false. At 150 °C in rev-vdW-DF2 growth counts as unlimited only because it's over 30 atoms a nm². It may be saturated, since one layer of Zn can reduce about 45 of a monohalide. Growth counts as self-limited at 175 to 350 °C in rev-vdW-DF2, though it's unlimited at a lower temperature. Only thresholds tell the two apart, so it may still rise in step with the dose. At 50 °C in rev-vdW-DF2 the cycles don't settle, but swing, and their mean is given. Such swings need the model's uniform layer, and may not be real.", "rev-vdW-DF2": 25.0, "r²SCAN+rVV10": 0.0, "optB88-vdW": 0.0}]}]}